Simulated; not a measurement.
{"formula": "Ag2Cr2O7", "space_group": "P-1", "property": "relaxed structure and formation energy", "method": {"name": "r²SCAN", "program": "dft", "known_error": "On oxides and halides in our tests, it missed measured formation enthalpies by 0.07 eV per atom and volumes by 1% on average. Its competing phases and elements may have used any of our builds. Put on one zero, their energies agreed within 0.13 meV per atom in nine of ten, but about one magnetic run in fifty ended in another state."}, "notes": ["The hull is built from a list of measured and predicted phases of these elements, in the same method. Most of those were relaxed by a learned potential and then loosely by DFT, which in a few left the potential's cell as it was.", "In our tests the cohesive energies of 22 transition metals missed by 0.4 eV per atom on average, and a compound carries its elements' errors in proportion.", "A label such as Ag1 counts that element's sites, in the structure's order.", "A crystal with this formula and space group has been made, but this one began from another, predicted structure, and needn't have the same arrangement of atoms.", "The formation energy is relative to fcc Ag, antiferromagnetic bcc Cr and O₂ molecules.", "The gap in r²SCAN is typically 20 to 30% too narrow, by our tests."], "caution": "Some of these results are doubtful; see the notes after them.", "structure": {"cell": {"a": 6.792, "b": 6.983, "c": 7.045, "alpha": 66.88, "beta": 81.02, "gamma": 81.09}, "sites": [["Ag", "2i", 0.0636, 0.2349, 0.2458], ["Ag", "2i", 0.3572, 0.4064, 0.7275], ["Cr", "2i", 0.1323, 0.729, 0.2454], ["Cr", "2i", 0.406, 0.8735, 0.8157], ["O", "2i", -0.0172, 0.6178, 0.167], ["O", "2i", 0.0124, 0.8548, 0.3854], ["O", "2i", 0.2523, 0.9105, 0.0273], ["O", "2i", 0.2826, 0.7449, 0.7323], ["O", "2i", 0.3039, 0.5548, 0.3689], ["O", "2i", 0.4403, 0.1051, 0.6521], ["O", "2i", 0.3843, 0.2617, 0.0973]], "relaxed_in": "r²SCAN", "before_relaxation": {"source": "a calculated one from the Alexandria database", "space_group": "P-1", "cell": {"a": 7.053, "b": 7.099, "c": 7.514, "alpha": 64.73, "beta": 82.15, "gamma": 80.49}, "sites": [["Ag", "2i", 0.1347, 0.2119, 0.3319], ["Ag", "2i", 0.3318, 0.391, 0.7302], ["Cr", "2i", 0.1533, 0.7342, 0.2525], ["Cr", "2i", 0.3799, 0.869, 0.8118], ["O", "2i", 0.0032, 0.5768, 0.2511], ["O", "2i", 0.0538, 0.8825, 0.3692], ["O", "2i", 0.2293, 0.9009, 0.0105], ["O", "2i", 0.2872, 0.7125, 0.7478], ["O", "2i", 0.3462, 0.5876, 0.3597], ["O", "2i", 0.3763, 0.1065, 0.6337], ["O", "2i", 0.3988, 0.2288, 0.1145]]}}, "values": {"formation_energy_eV_per_atom": -1.382, "energy_above_hull_meV_per_atom": 0, "cohesive_energy_eV_per_atom": 4.35, "band_gap_eV": 1.51, "gap_is_direct": false, "least_direct_gap_eV": 1.57, "density_g_per_cm3": 4.75, "volume_Å3_per_atom": 13.72, "magnetic_order": "none", "dimensions_of_bonding": 3, "is_polar": false, "nearest_neighbours_Å": {"Cr–O": 1.6, "Ag–O": 2.27}, "neighbours": {"Ag1": "6 O at 2.27 to 2.73 Å [1 more O at 3.22 Å]", "Ag2": "6 O at 2.32 to 2.42 Å [AgO₆ octahedron, angles 81 to 101°]", "Cr1 and Cr2": "4 O at 1.60 to 1.76 Å [CrO₄ tetrahedron, uneven bonds, angles 105 to 114°]", "O1": "1 Cr at 1.64 Å and 3 Ag (1 at 2.32, 1 at 2.50 and 1 at 2.73 Å)", "O2, O4, O5 and O7": "1 Cr at 1.62 to 1.64 Å and 2 Ag at 2.27 to 2.50 Å", "O3": "2 Cr at 1.74 and 1.76 Å (130° apart)", "O6": "1 Cr at 1.60 Å and 1 Ag at 2.33 Å (Cr–O–Ag 124°)"}, "shortest_distances_of_other_pairs_Å": {"Cr–Cr": 3.17, "Ag–Ag": 3.36, "Ag–Cr": 3.46}, "lowest_mixture_of_other_formulas": [{"formula": "Ag2CrO4", "space_group": "Pnma", "share_of_atoms": 0.509, "formation_energy_eV_per_atom": -1.17, "structure_is_from": "the Materials Project"}, {"formula": "AgCr3O8", "space_group": "C2/m", "share_of_atoms": 0.436, "formation_energy_eV_per_atom": -1.752, "structure_is_from": "the Materials Project"}, {"formula": "O2", "space_group": "C2/m", "share_of_atoms": 0.054, "formation_energy_eV_per_atom": -0.028, "structure_is_from": "the Materials Project"}], "energy_above_that_mixture_meV_per_atom": -21}, "measured": ["Measured: density 4.77 g/cm³ (298 K).", "Measured: density 4.74 g/cm³ (triclinic).", "Measured: formation enthalpy -1218 kJ/mol (298 K).", "Measured: volume 13.74 Å³/atom (diffraction)."], "notes_on_the_results": {"notes": ["DFT reaches this structure both by itself and after a learned potential has taken the relaxation's first steps. No distortion of lower symmetry was looked for, except any that an order of spins or orbitals brings, so the crystal may be unstable against one.", "The crystal's relaxation moved far from the starting structure.", "Through its 6 O, Ag1 shares edges with 4 Ag, and corners with 6 Cr. Through its 6 O, Ag2 shares edges with 3 Ag, and corners with 6 Cr. Through its 4 O, Cr1 shares corners with 7 Ag and 1 Cr (Cr–O–Cr 130°). Through its 4 O, Cr2 shares corners with 5 Ag and 1 Cr (Cr–O–Cr 130°).", "Another structure of this formula, one from the Materials Project in space group P-1 too, lies 2 meV per atom above the crystal, which counts as a tie, and its volume is about 3% smaller.", "No moments survive from a start with parallel spins.", "The band gap is indirect, from a point near k = (0, 0.59, 0.33) to a point near k = (−0.2, 0.23, 0.39). The least direct gap lies at a point near k = (−0.1, 0.33, 0.5). Here k is in the reciprocal axes of the conventional cell."]}, "run_times": {"relaxation_and_ground_state": ["The learned potential PET-OMat, first guess at the structure, which DFT may not use (22 atoms): 18 s on 4 vCPUs (AMD EPYC).", "r²SCAN single point, 3 runs (22 atoms): from 7 s (36 k-points, spin-polarised) to 25 s (144 k-points) on 16 vCPUs, summing to 48 s.", "r²SCAN relaxation, 4 runs (22 atoms): from 4 s (3×3×3 k-mesh, 2 steps) to 40 s (3×3×3 k-mesh, 10 steps) on 16 vCPUs, summing to 78 s.", "r²SCAN single point with band energies, 3 runs (22 atoms, 36 k-points): from 6 s (bands at 30 k-points) to 25 s (bands at 126 k-points) on 16 vCPUs, summing to 47 s.", "Together these used 47 vCPU-minutes."]}}